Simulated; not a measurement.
{"subject": "A step of wet etching: the Si–N bond of SiF₂–NH in the ring SiF₂NH(SiH₂NH)₃, attacked in water by OH⁻, with 3 further water molecules", "context": "The cluster is a free molecule that stands for one site of silicon nitride, with no lattice to hold it. The etchant is met in TMAH, KOH and ammonia baths. Clusters and etchants are crossed systematically, so this needn't be a workable etch, and one step's rate isn't a film's etch rate.", "cluster_smiles": "F[Si:1]1(F)N[SiH2]N[SiH2]N[SiH2][NH:2]1", "etchant_smiles": "[OH-:3]", "numbered_atoms": "1 is the centre, 2 leaves it, and 3 or an atom like it attacks. Protons on N, O, S and halogens are free to move, so the names are of the starting forms.", "total_charge": -1, "method": {"search": "A learned potential (OrbMol-v2), with a correction for the solvent that we fitted to DFT, searched at random for the complexes, intermediates and saddles, with protons passing directly or by way of the other molecules. It kept only paths on which the named etchant breaks the named bond, though a water may bind the centre too, and which leave the cluster's other bonds whole. So an attack by another of the molecules, on another bond or on a capping group may be faster. Most of that search ran on a quicker network that we taught to copy the potential, which then refined the lowest. All structures are closed shells, so no path by way of radicals, or of the solid's own electrons and holes, was searched.", "structures_and_vibrations": "B3LYP-D4 in PySCF, in a C-PCM continuum of water with SMD's radii (but at least 2 Å for metals), then converged the lowest candidates, followed each saddle downhill to both its ends by relaxations in short steps, and gave the vibrations, by differences of its forces. Its basis is def2-SVP on H to F, and def2-TZVP on heavier atoms without the main groups' f functions, with diffuse functions on N, chalcogens and halogens. Every structure, vibration and energy here is from DFT or beyond. ", "energies": "Final energies are single points by PySCF, in the def2-TZVPD basis with density fitting, in SMD's continuum of water at 25 °C, with SMD18's radii for Br and I and at least 2 Å for each metal. Elements past Kr have def2's scalar-relativistic core potentials, and there is no other relativity, no spin–orbit coupling and no counterpoise correction. The second continuum is C-PCM, with 1.2 times the van der Waals radii (1.32 Å for H, and at least 2.4 Å for metals) and no surface tensions. The values in a vacuum are on the same structures. There most ions with two or more negative charges don't bind their last electrons, which only the basis holds in. CCSD(T) is a composite estimate of its basis limit in a vacuum, with ωB97M-V's solvation energy added: Hartree–Fock in quadruple zeta, MP2's correlation extrapolated from triple and quadruple zeta (both by PySCF), and Psi4's DLPNO-CCSD(T) less its local MP2 in triple zeta, with its normal cut-offs, but for a tight one on pairs and looser ones on triples. The bases are jun-cc-pV(n+d)Z for H, B to F and Al to Cl, cc-pwCVnZ for the d block, and aug-cc-pwCVnZ less its highest diffuse shell for the heavier p block, with core potentials from Cu on. The d block's outer cores and the heavier p block's d shells are correlated, and other cores are frozen. On 14 small reactions of ours, the local approximation was 0.014 eV (0.6% of their mean size) from canonical CCSD(T) on average, and at most 0.04 eV (3%), and bound every complex a little too weakly.", "charges_and_bond_orders": "Charges, Wiberg's bond orders (both in intrinsic atomic orbitals) and frontier levels are ωB97M-V's in SMD. Atoms are numbered by their lines in that point's own structure, and angles are in degrees.", "free_energies": "A free energy adds to each method's energy the zero-point and thermal terms of a rigid rotor and harmonic oscillator, with Grimme's free-rotor entropy for soft modes, at 1 mol/L. Each state is the lowest arrangement that was found for it, with no symmetry number or entropy of conformers, so values are for one bond. Changes of conformer and of hydrogen bonds, the moves of protons away from an intermediate's centre or within the reactants' and products' complexes, and a metal's uptake of water are all taken to be fast.", "barriers_and_rates": "The barrier is the largest rise in free energy along the path, from the separate reactants, their complex, or any intermediate that is reached before that rise's top. B3LYP-D4, with estimated thermal terms, judges which minima off the path are so reached. But where such a minimum seemed deep enough to raise the barrier, and its way in lay within about 30 kJ/mol of that top, ωB97M-V at 25 °C settles it for all methods. Every method's barrier is along the path that is lowest by ωB97M-V, which needn't be its own lowest. Rates are Eyring's, with no tunnelling or recrossing. The continuum is that of pure water at 25 °C at every temperature, which is a rough stand-in for a hot or concentrated bath, and its own entropy is counted in the energy. Bringing molecules together costs a gas's entropy here, so a barrier from the separate reactants probably grows too fast with temperature, by roughly 15 kJ/mol in 100 K, and these rates give no reliable activation energy."}, "known_errors": "These calculations missed their check against measurements, in every method. On 31 measured rates of molecules in water, ωB97M-V's barriers are 13 kJ/mol (17%) off on average, which is over a hundredfold in rate. It orders 49 of 53 clearly different pairs of molecules' rates rightly, but its differences are about as far off as the measured ones are large. Against 19 etch rates of Si, Ge and their compounds, each taken as one site's barrier, it's 27 kJ/mol (30%) off, and orders only 16 of 21 clear pairs rightly, so it doesn't predict selectivities. Its 22 activation energies are 30 kJ/mol (51%) too low on average. No molecule tested an oxidation, fluoride's attack on Si, or any bond of Si or Ge but Si–O, and nothing tested HfO₂, ZrO₂, a low-k film or any III–V compound but AlN. For Si–N bonds, ωB97M-V's barriers are 38 kJ/mol (40%) too low on average against six etch rates of silicon nitride, and they wrongly make it faster than silica in dilute HF. Water's own path also runs in such a bath, so a barrier above water's doesn't mean that this etchant slows the step. In our own tests, three new searches in place of the one, with an earlier and less thorough way of following them up, moved 102 barriers by 4 kJ/mol (6%) on average, 13 of them by over 10, and by at most 26. Converging and vibrating the structures again in a triple-zeta basis on every atom moved 21 smaller cases' barriers by 1.2 kJ/mol (1.4%) on average, and by at most 4. The forces leave out the grid's response. Adding it, on a finer grid, moved 34 structures' free energies by 0.3 kJ/mol on average (0.4% of a typical barrier), and by at most 3.", "separate_reactants": {"about": "The zero of every level is the cluster alone at 1 mol/L, and the etchant together with its waters at 1 mol/L, each in the continuum.", "cluster": {"centre": "Si2", "centre's_charge": 1.96, "centre's_neighbours": [{"atoms": "Si2–N10", "group": "NH(Si), which leaves", "length_ang": 1.69, "bond_order": 0.81, "charge": -1.21, "hydrogen_bonds_accepted": 0}, {"atoms": "Si2–F1", "group": "F", "length_ang": 1.61, "bond_order": 0.64, "charge": -0.58, "hydrogen_bonds_accepted": 0, "angle_from_the_leaving_atom": 113}, {"atoms": "Si2–F3", "group": "F", "length_ang": 1.614, "bond_order": 0.61, "charge": -0.58, "hydrogen_bonds_accepted": 0, "angle_from_the_leaving_atom": 106}, {"atoms": "Si2–N4", "group": "NH(Si)", "length_ang": 1.686, "bond_order": 0.83, "charge": -1.21, "hydrogen_bonds_accepted": 0, "angle_from_the_leaving_atom": 114}], "highest_filled_eV": -9.672, "lowest_empty_eV": 0.841}, "etchant_with_its_waters": {"molecules": "OH⁻ + 3 H₂O", "highest_filled_eV": -9.85}}, "mechanism": "associative: the centre takes a new group, and the bond breaks afterwards", "lowest_path_found": [{"point": "the reactants' complex", "molecules": "Si₄H₉N₄F₂⁻ + 4 H₂O", "free_energy_at_25_C_kJ_per_mol": {"ωB97M-V": 28.3, "PBE0-D3(BJ)": 25.1, "r²SCAN-D4": 24.4, "LC-ωPBE-D3(BJ)": 33.0, "ωB97M-V in C-PCM": 28.2}, "energy_without_thermal_terms_by_ωB97M-V_kJ_per_mol": -49.5, "centre": "Si2", "centre's_charge": 1.89, "centre's_neighbours": [{"atoms": "Si2–N10", "group": "NH(Si), which leaves", "length_ang": 1.709, "bond_order": 0.78, "charge": -1.21, "hydrogen_bonds_accepted": 0}, {"atoms": "Si2–F1", "group": "F", "length_ang": 1.633, "bond_order": 0.59, "charge": -0.6, "hydrogen_bonds_accepted": 0, "angle_from_the_leaving_atom": 106}, {"atoms": "Si2–F3", "group": "F", "length_ang": 1.632, "bond_order": 0.59, "charge": -0.6, "hydrogen_bonds_accepted": 0, "angle_from_the_leaving_atom": 108}, {"atoms": "Si2–N4", "group": "N(Si)", "length_ang": 1.644, "bond_order": 0.99, "charge": -1.38, "hydrogen_bonds_accepted": 2, "angle_from_the_leaving_atom": 117}]}, {"point": "saddle 1", "what": "Between the two ends of its descents, Si2–O14 forms.", "unstable_mode_per_cm": "51i", "that_mode_mostly_changes": ["Si2–O14"], "free_energy_at_25_C_kJ_per_mol": {"ωB97M-V": 42.3, "PBE0-D3(BJ)": 47.2, "r²SCAN-D4": 37.5, "LC-ωPBE-D3(BJ)": 50.4, "ωB97M-V in C-PCM": 43.5}, "energy_without_thermal_terms_by_ωB97M-V_kJ_per_mol": -27.4, "centre": "Si2", "centre's_charge": 1.92, "centre's_neighbours": [{"atoms": "Si2–N10", "group": "NH(Si), which leaves", "length_ang": 1.7, "bond_order": 0.79, "charge": -1.2, "hydrogen_bonds_accepted": 0}, {"atoms": "Si2–F1", "group": "F", "length_ang": 1.632, "bond_order": 0.58, "charge": -0.59, "hydrogen_bonds_accepted": 0, "angle_from_the_leaving_atom": 102}, {"atoms": "Si2–F3", "group": "F", "length_ang": 1.613, "bond_order": 0.63, "charge": -0.58, "hydrogen_bonds_accepted": 0, "angle_from_the_leaving_atom": 113}, {"atoms": "Si2–N4", "group": "NH(Si)", "length_ang": 1.696, "bond_order": 0.81, "charge": -1.2, "hydrogen_bonds_accepted": 0, "angle_from_the_leaving_atom": 122}, {"atoms": "Si2–O14", "group": "OH₂", "length_ang": 2.696, "bond_order": 0.1, "charge": -0.81, "hydrogen_bonds_accepted": 0, "angle_from_the_leaving_atom": 77}]}, {"point": "intermediate 1", "what": "an adduct", "molecules": "Si₄H₁₂N₄OF₂ + OH⁻ + 2 H₂O", "free_energy_at_25_C_kJ_per_mol": {"ωB97M-V": 30.9, "PBE0-D3(BJ)": 35.0, "r²SCAN-D4": 21.4, "LC-ωPBE-D3(BJ)": 36.8, "ωB97M-V in C-PCM": 27.1}, "energy_without_thermal_terms_by_ωB97M-V_kJ_per_mol": -48.1, "centre": "Si2", "centre's_charge": 1.86, "centre's_neighbours": [{"atoms": "Si2–N10", "group": "NH(Si), which leaves", "length_ang": 1.723, "bond_order": 0.77, "charge": -1.2, "hydrogen_bonds_accepted": 0}, {"atoms": "Si2–F1", "group": "F", "length_ang": 1.647, "bond_order": 0.58, "charge": -0.61, "hydrogen_bonds_accepted": 0, "angle_from_the_leaving_atom": 116}, {"atoms": "Si2–F3", "group": "F", "length_ang": 1.726, "bond_order": 0.46, "charge": -0.61, "hydrogen_bonds_accepted": 0, "angle_from_the_leaving_atom": 90}, {"atoms": "Si2–N4", "group": "NH(Si)", "length_ang": 1.723, "bond_order": 0.77, "charge": -1.19, "hydrogen_bonds_accepted": 0, "angle_from_the_leaving_atom": 126}, {"atoms": "Si2–O11", "group": "OH₂", "length_ang": 1.888, "bond_order": 0.42, "charge": -0.73, "hydrogen_bonds_accepted": 0, "angle_from_the_leaving_atom": 92}]}, {"point": "saddle 2", "what": "Between the two ends of its descents, H25 moves from O11 to O14 and H30 moves from O14 to O13.", "unstable_mode_per_cm": "582i", "that_mode_mostly_changes": ["O13–H30", "O14–H30"], "free_energy_at_25_C_kJ_per_mol": {"ωB97M-V": 25.4, "PBE0-D3(BJ)": 27.8, "r²SCAN-D4": 12.8, "LC-ωPBE-D3(BJ)": 29.7, "ωB97M-V in C-PCM": 21.3}, "energy_without_thermal_terms_by_ωB97M-V_kJ_per_mol": -46.5, "note": "By ωB97M-V, with the thermal terms, it lies under a neighbouring minimum, and so is no barrier from that side.", "centre": "Si2", "centre's_charge": 1.86, "centre's_neighbours": [{"atoms": "Si2–N10", "group": "NH(Si), which leaves", "length_ang": 1.725, "bond_order": 0.77, "charge": -1.19, "hydrogen_bonds_accepted": 0}, {"atoms": "Si2–F1", "group": "F", "length_ang": 1.648, "bond_order": 0.58, "charge": -0.61, "hydrogen_bonds_accepted": 0, "angle_from_the_leaving_atom": 116}, {"atoms": "Si2–F3", "group": "F", "length_ang": 1.732, "bond_order": 0.45, "charge": -0.61, "hydrogen_bonds_accepted": 0, "angle_from_the_leaving_atom": 90}, {"atoms": "Si2–N4", "group": "NH(Si)", "length_ang": 1.724, "bond_order": 0.77, "charge": -1.19, "hydrogen_bonds_accepted": 0, "angle_from_the_leaving_atom": 126}, {"atoms": "Si2–O11", "group": "OH₂", "length_ang": 1.87, "bond_order": 0.43, "charge": -0.74, "hydrogen_bonds_accepted": 0, "angle_from_the_leaving_atom": 93}], "other_changing_bonds": [{"atoms": "O11–H25", "length_ang": 1.053, "bond_order": 0.61}, {"atoms": "O13–H30", "length_ang": 1.301, "bond_order": 0.36}, {"atoms": "O14–H25", "length_ang": 1.468, "bond_order": 0.23}, {"atoms": "O14–H30", "length_ang": 1.142, "bond_order": 0.5}]}, {"point": "intermediate 2", "what": "an adduct", "molecules": "Si₄H₁₁N₄OF₂⁻ + 3 H₂O", "free_energy_at_25_C_kJ_per_mol": {"ωB97M-V": -46.8, "PBE0-D3(BJ)": -35.8, "r²SCAN-D4": -44.9, "LC-ωPBE-D3(BJ)": -40.7, "ωB97M-V in C-PCM": -45.3}, "energy_without_thermal_terms_by_ωB97M-V_kJ_per_mol": -134.0, "centre": "Si2", "centre's_charge": 1.85, "centre's_neighbours": [{"atoms": "Si2–N10", "group": "NH(Si), which leaves", "length_ang": 1.748, "bond_order": 0.71, "charge": -1.19, "hydrogen_bonds_accepted": 1}, {"atoms": "Si2–F1", "group": "F", "length_ang": 1.725, "bond_order": 0.47, "charge": -0.63, "hydrogen_bonds_accepted": 1, "angle_from_the_leaving_atom": 93}, {"atoms": "Si2–F3", "group": "F", "length_ang": 1.791, "bond_order": 0.39, "charge": -0.62, "hydrogen_bonds_accepted": 0, "angle_from_the_leaving_atom": 88}, {"atoms": "Si2–N4", "group": "NH(Si)", "length_ang": 1.735, "bond_order": 0.73, "charge": -1.19, "hydrogen_bonds_accepted": 0, "angle_from_the_leaving_atom": 121}, {"atoms": "Si2–O11", "group": "OH", "length_ang": 1.683, "bond_order": 0.7, "charge": -0.92, "hydrogen_bonds_accepted": 0, "angle_from_the_leaving_atom": 119}]}, {"point": "saddle 3", "what": "Between the two ends of its descents, H31 moves from O13 to N10.", "unstable_mode_per_cm": "312i", "that_mode_mostly_changes": ["O13–H31", "N10–H31"], "free_energy_at_25_C_kJ_per_mol": {"ωB97M-V": 6.0, "PBE0-D3(BJ)": 7.8, "r²SCAN-D4": -3.5, "LC-ωPBE-D3(BJ)": 7.5, "ωB97M-V in C-PCM": 0.5}, "energy_without_thermal_terms_by_ωB97M-V_kJ_per_mol": -70.0, "note": "By ωB97M-V, with the thermal terms, it lies under a neighbouring minimum, and so is no barrier from that side.", "centre": "Si2", "centre's_charge": 1.87, "centre's_neighbours": [{"atoms": "Si2–N10", "group": "NH₂(Si), which leaves", "length_ang": 1.835, "bond_order": 0.55, "charge": -1.03, "hydrogen_bonds_accepted": 0}, {"atoms": "Si2–F1", "group": "F", "length_ang": 1.719, "bond_order": 0.48, "charge": -0.66, "hydrogen_bonds_accepted": 0, "angle_from_the_leaving_atom": 90}, {"atoms": "Si2–F3", "group": "F", "length_ang": 1.741, "bond_order": 0.44, "charge": -0.64, "hydrogen_bonds_accepted": 0, "angle_from_the_leaving_atom": 88}, {"atoms": "Si2–N4", "group": "NH(Si)", "length_ang": 1.729, "bond_order": 0.77, "charge": -1.18, "hydrogen_bonds_accepted": 0, "angle_from_the_leaving_atom": 121}, {"atoms": "Si2–O11", "group": "OH", "length_ang": 1.666, "bond_order": 0.74, "charge": -0.93, "hydrogen_bonds_accepted": 0, "angle_from_the_leaving_atom": 113}], "other_changing_bonds": [{"atoms": "N10–H31", "length_ang": 1.17, "bond_order": 0.56}, {"atoms": "O13–H31", "length_ang": 1.391, "bond_order": 0.29}]}, {"point": "intermediate 3", "what": "an adduct", "molecules": "Si₄H₁₂N₄OF₂ + OH⁻ + 2 H₂O", "free_energy_at_25_C_kJ_per_mol": {"ωB97M-V": 9.0, "PBE0-D3(BJ)": 11.4, "r²SCAN-D4": 0.7, "LC-ωPBE-D3(BJ)": 10.9, "ωB97M-V in C-PCM": 3.9}, "energy_without_thermal_terms_by_ωB97M-V_kJ_per_mol": -70.0, "centre": "Si2", "centre's_charge": 1.88, "centre's_neighbours": [{"atoms": "Si2–N10", "group": "NH₂(Si), which leaves", "length_ang": 1.847, "bond_order": 0.54, "charge": -1.01, "hydrogen_bonds_accepted": 0}, {"atoms": "Si2–F1", "group": "F", "length_ang": 1.717, "bond_order": 0.48, "charge": -0.66, "hydrogen_bonds_accepted": 0, "angle_from_the_leaving_atom": 89}, {"atoms": "Si2–F3", "group": "F", "length_ang": 1.738, "bond_order": 0.44, "charge": -0.64, "hydrogen_bonds_accepted": 0, "angle_from_the_leaving_atom": 87}, {"atoms": "Si2–N4", "group": "NH(Si)", "length_ang": 1.727, "bond_order": 0.77, "charge": -1.18, "hydrogen_bonds_accepted": 0, "angle_from_the_leaving_atom": 120}, {"atoms": "Si2–O11", "group": "OH", "length_ang": 1.663, "bond_order": 0.74, "charge": -0.93, "hydrogen_bonds_accepted": 0, "angle_from_the_leaving_atom": 113}]}, {"point": "saddle 4", "what": "Between the two ends of its descents, Si2–N10 breaks and H26 moves from O12 to O11.", "unstable_mode_per_cm": "195i", "that_mode_mostly_changes": ["Si2–N10"], "free_energy_at_25_C_kJ_per_mol": {"ωB97M-V": 13.6, "PBE0-D3(BJ)": 18.8, "r²SCAN-D4": 7.9, "LC-ωPBE-D3(BJ)": 17.7, "ωB97M-V in C-PCM": 15.0}, "energy_without_thermal_terms_by_ωB97M-V_kJ_per_mol": -54.9, "centre": "Si2", "centre's_charge": 1.92, "centre's_neighbours": [{"atoms": "Si2–N10", "group": "NH₂(Si), which leaves", "length_ang": 2.397, "bond_order": 0.22, "charge": -0.98, "hydrogen_bonds_accepted": 0}, {"atoms": "Si2–F1", "group": "F", "length_ang": 1.664, "bond_order": 0.55, "charge": -0.63, "hydrogen_bonds_accepted": 0, "angle_from_the_leaving_atom": 172}, {"atoms": "Si2–F3", "group": "F", "length_ang": 1.639, "bond_order": 0.57, "charge": -0.58, "hydrogen_bonds_accepted": 1, "angle_from_the_leaving_atom": 79}, {"atoms": "Si2–N4", "group": "NH(Si)", "length_ang": 1.714, "bond_order": 0.78, "charge": -1.19, "hydrogen_bonds_accepted": 0, "angle_from_the_leaving_atom": 87}, {"atoms": "Si2–O12", "group": "OH", "length_ang": 1.613, "bond_order": 0.84, "charge": -0.98, "hydrogen_bonds_accepted": 0, "angle_from_the_leaving_atom": 85}], "other_changing_bonds": [{"atoms": "O11–H26", "length_ang": 1.439, "bond_order": 0.26}, {"atoms": "O12–H26", "length_ang": 1.061, "bond_order": 0.59}]}, {"point": "the products' complex", "molecules": "Si₄H₁₃N₄O₂F₂⁻ + 2 H₂O", "free_energy_at_25_C_kJ_per_mol": {"ωB97M-V": -71.7, "PBE0-D3(BJ)": -60.5, "r²SCAN-D4": -72.5, "LC-ωPBE-D3(BJ)": -61.6, "ωB97M-V in C-PCM": -74.5}, "energy_without_thermal_terms_by_ωB97M-V_kJ_per_mol": -155.7, "centre": "Si2", "centre's_charge": 1.89, "centre's_neighbours": [{"atoms": "Si2–N10", "group": "NH₂(Si), which leaves", "length_ang": 3.833, "bond_order": 0, "charge": -1.02, "hydrogen_bonds_accepted": 1}, {"atoms": "Si2–F1", "group": "F", "length_ang": 1.746, "bond_order": 0.45, "charge": -0.65, "hydrogen_bonds_accepted": 0}, {"atoms": "Si2–F3", "group": "F", "length_ang": 1.739, "bond_order": 0.45, "charge": -0.64, "hydrogen_bonds_accepted": 1}, {"atoms": "Si2–N4", "group": "NH(Si)", "length_ang": 1.737, "bond_order": 0.73, "charge": -1.2, "hydrogen_bonds_accepted": 0}, {"atoms": "Si2–O11", "group": "OH", "length_ang": 1.687, "bond_order": 0.69, "charge": -0.93, "hydrogen_bonds_accepted": 0}, {"atoms": "Si2–O14", "group": "OH", "length_ang": 1.682, "bond_order": 0.68, "charge": -0.9, "hydrogen_bonds_accepted": 1}]}], "barrier": {"at_25_C_kJ_per_mol": {"ωB97M-V": 60.3, "PBE0-D3(BJ)": 54.6, "r²SCAN-D4": 52.9, "LC-ωPBE-D3(BJ)": 58.4, "ωB97M-V in C-PCM": 60.3}, "range_over_the_methods_kJ_per_mol": 7.4, "that_range_as_percent_of_ωB97M-V's_barrier": 12, "by_ωB97M-V_it_runs": "from intermediate 2 to saddle 4", "its_parts_by_ωB97M-V_kJ_per_mol": {"energy_in_a_vacuum": 94.6, "the_continuum": -15.5, "zero_point_energy": -13.2, "thermal_enthalpy": 2.1, "minus_T_times_entropy": -7.7}, "the_same_rise_by_the_structures'_B3LYP-D4_kJ_per_mol": 54.1}, "rates": [{"celsius": 25, "barrier_by_ωB97M-V_kJ_per_mol": 60.3, "log10_of_the_rate_per_second_with_1_mol_per_L_of_etchant": {"ωB97M-V": 2.2, "PBE0-D3(BJ)": 3.2, "r²SCAN-D4": 3.5, "LC-ωPBE-D3(BJ)": 2.6, "ωB97M-V in C-PCM": 2.2}}, {"celsius": 80, "barrier_by_ωB97M-V_kJ_per_mol": 59.6, "log10_of_the_rate_per_second_with_1_mol_per_L_of_etchant": {"ωB97M-V": 4.1, "PBE0-D3(BJ)": 4.2, "r²SCAN-D4": 5.2, "LC-ωPBE-D3(BJ)": 3.7, "ωB97M-V in C-PCM": 4.0}}], "another_path": {"mechanism": "associative: the centre takes a new group, and the bond breaks afterwards", "points": ["the reactants' complex", "saddle 1", "intermediate 1", "saddle 2", "intermediate 2", "saddle 3", "intermediate 3", {"point": "saddle 5", "what": "Between the two ends of its descents, H25 moves from O11 to O12.", "unstable_mode_per_cm": "739i", "that_mode_mostly_changes": ["O11–H25", "O12–H25"], "free_energy_at_25_C_kJ_per_mol": {"ωB97M-V": 17.0, "PBE0-D3(BJ)": 22.5, "r²SCAN-D4": 9.7, "LC-ωPBE-D3(BJ)": 20.1, "ωB97M-V in C-PCM": 19.5}, "energy_without_thermal_terms_by_ωB97M-V_kJ_per_mol": -57.6, "centre": "Si2", "centre's_charge": 1.84, "centre's_neighbours": [{"atoms": "Si2–N10", "group": "NH₂(Si), which leaves", "length_ang": 1.89, "bond_order": 0.48, "charge": -0.96, "hydrogen_bonds_accepted": 0}, {"atoms": "Si2–F1", "group": "F", "length_ang": 1.73, "bond_order": 0.47, "charge": -0.67, "hydrogen_bonds_accepted": 0, "angle_from_the_leaving_atom": 87}, {"atoms": "Si2–F3", "group": "F", "length_ang": 1.79, "bond_order": 0.39, "charge": -0.62, "hydrogen_bonds_accepted": 1, "angle_from_the_leaving_atom": 83}, {"atoms": "Si2–N4", "group": "NH(Si)", "length_ang": 1.733, "bond_order": 0.76, "charge": -1.19, "hydrogen_bonds_accepted": 0, "angle_from_the_leaving_atom": 119}, {"atoms": "Si2–O11", "group": "O", "length_ang": 1.611, "bond_order": 0.91, "charge": -1.06, "hydrogen_bonds_accepted": 1, "angle_from_the_leaving_atom": 113}], "other_changing_bonds": [{"atoms": "O11–H25", "length_ang": 1.238, "bond_order": 0.4}, {"atoms": "O12–H25", "length_ang": 1.186, "bond_order": 0.46}]}, {"point": "intermediate 4", "what": "an adduct", "molecules": "Si₄H₁₁N₄OF₂⁻ + 3 H₂O", "free_energy_at_25_C_kJ_per_mol": {"ωB97M-V": 4.8, "PBE0-D3(BJ)": 8.6, "r²SCAN-D4": 2.1, "LC-ωPBE-D3(BJ)": 6.8, "ωB97M-V in C-PCM": 1.0}, "energy_without_thermal_terms_by_ωB97M-V_kJ_per_mol": -72.2, "centre": "Si2", "centre's_charge": 1.86, "centre's_neighbours": [{"atoms": "Si2–N10", "group": "NH₂(Si), which leaves", "length_ang": 2.131, "bond_order": 0.32, "charge": -0.96, "hydrogen_bonds_accepted": 0}, {"atoms": "Si2–F1", "group": "F", "length_ang": 1.718, "bond_order": 0.5, "charge": -0.66, "hydrogen_bonds_accepted": 0, "angle_from_the_leaving_atom": 173}, {"atoms": "Si2–F3", "group": "F", "length_ang": 1.657, "bond_order": 0.56, "charge": -0.61, "hydrogen_bonds_accepted": 0, "angle_from_the_leaving_atom": 83}, {"atoms": "Si2–N4", "group": "NH(Si)", "length_ang": 1.741, "bond_order": 0.73, "charge": -1.19, "hydrogen_bonds_accepted": 0, "angle_from_the_leaving_atom": 90}, {"atoms": "Si2–O11", "group": "O", "length_ang": 1.601, "bond_order": 0.9, "charge": -1.07, "hydrogen_bonds_accepted": 2, "angle_from_the_leaving_atom": 87}]}, {"point": "saddle 6", "what": "Between the two ends of its descents, Si2–N10 breaks.", "unstable_mode_per_cm": "153i", "that_mode_mostly_changes": ["Si2–N10"], "free_energy_at_25_C_kJ_per_mol": {"ωB97M-V": 3.0, "PBE0-D3(BJ)": 8.4, "r²SCAN-D4": 1.4, "LC-ωPBE-D3(BJ)": 7.2, "ωB97M-V in C-PCM": -1.3}, "energy_without_thermal_terms_by_ωB97M-V_kJ_per_mol": -72.4, "note": "By ωB97M-V, with the thermal terms, it lies under a neighbouring minimum, and so is no barrier from that side.", "centre": "Si2", "centre's_charge": 1.88, "centre's_neighbours": [{"atoms": "Si2–N10", "group": "NH₂(Si), which leaves", "length_ang": 2.298, "bond_order": 0.24, "charge": -0.98, "hydrogen_bonds_accepted": 0}, {"atoms": "Si2–F1", "group": "F", "length_ang": 1.697, "bond_order": 0.52, "charge": -0.65, "hydrogen_bonds_accepted": 0, "angle_from_the_leaving_atom": 173}, {"atoms": "Si2–F3", "group": "F", "length_ang": 1.647, "bond_order": 0.57, "charge": -0.61, "hydrogen_bonds_accepted": 0, "angle_from_the_leaving_atom": 81}, {"atoms": "Si2–N4", "group": "NH(Si)", "length_ang": 1.732, "bond_order": 0.74, "charge": -1.19, "hydrogen_bonds_accepted": 0, "angle_from_the_leaving_atom": 88}, {"atoms": "Si2–O11", "group": "O", "length_ang": 1.591, "bond_order": 0.92, "charge": -1.06, "hydrogen_bonds_accepted": 2, "angle_from_the_leaving_atom": 85}]}, "the products' complex"], "barrier_at_25_C_kJ_per_mol": {"ωB97M-V": 63.8, "PBE0-D3(BJ)": 58.3, "r²SCAN-D4": 54.6, "LC-ωPBE-D3(BJ)": 60.8, "ωB97M-V in C-PCM": 64.8}}, "a_third_path": {"mechanism": "associative: the centre takes a new group, and the bond breaks afterwards", "points": ["the reactants' complex", {"point": "saddle 7", "what": "Between the two ends of its descents, Si2–O14 forms and H27 moves from O14 to O12.", "unstable_mode_per_cm": "92i", "that_mode_mostly_changes": ["Si2–O14"], "free_energy_at_25_C_kJ_per_mol": {"ωB97M-V": 43.3, "PBE0-D3(BJ)": 47.6, "r²SCAN-D4": 38.5, "LC-ωPBE-D3(BJ)": 52.0, "ωB97M-V in C-PCM": 39.7}, "energy_without_thermal_terms_by_ωB97M-V_kJ_per_mol": -27.9, "centre": "Si2", "centre's_charge": 1.91, "centre's_neighbours": [{"atoms": "Si2–N10", "group": "NH(Si), which leaves", "length_ang": 1.701, "bond_order": 0.8, "charge": -1.21, "hydrogen_bonds_accepted": 0}, {"atoms": "Si2–F1", "group": "F", "length_ang": 1.643, "bond_order": 0.56, "charge": -0.6, "hydrogen_bonds_accepted": 0, "angle_from_the_leaving_atom": 101}, {"atoms": "Si2–F3", "group": "F", "length_ang": 1.619, "bond_order": 0.62, "charge": -0.58, "hydrogen_bonds_accepted": 0, "angle_from_the_leaving_atom": 116}, {"atoms": "Si2–N4", "group": "NH(Si)", "length_ang": 1.703, "bond_order": 0.79, "charge": -1.2, "hydrogen_bonds_accepted": 0, "angle_from_the_leaving_atom": 121}, {"atoms": "Si2–O14", "group": "OH₂", "length_ang": 2.493, "bond_order": 0.16, "charge": -0.78, "hydrogen_bonds_accepted": 1, "angle_from_the_leaving_atom": 83}], "other_changing_bonds": [{"atoms": "O12–H27", "length_ang": 1.46, "bond_order": 0.25}, {"atoms": "O14–H27", "length_ang": 1.054, "bond_order": 0.61}]}, "intermediate 2", "saddle 3", "intermediate 3", "saddle 5", "intermediate 4", "saddle 6", "the products' complex"], "barrier_at_25_C_kJ_per_mol": {"ωB97M-V": 63.8, "PBE0-D3(BJ)": 58.3, "r²SCAN-D4": 54.6, "LC-ωPBE-D3(BJ)": 60.8, "ωB97M-V in C-PCM": 64.8}}, "net_reaction": {"about": "That bond's reaction with the neutral reagent, between separate molecules in the continuum with no explicit water, each at 1 mol/L but for water, which is pure. Against eight measured equilibria, ωB97M-V's net reactions are 28 kJ/mol (109%) too favourable for the four in which HF replaces a borate's OH, and 6 (47%) off on average for the rest.", "smiles": "F[Si]1(F)N[SiH2]N[SiH2]N[SiH2]N1 + O >> N[SiH2]N[SiH2]N[SiH2]N[Si](O)(F)F", "free_energy_at_25_C_kJ_per_mol": {"ωB97M-V": -18.0, "PBE0-D3(BJ)": -22.9, "r²SCAN-D4": -28.4, "LC-ωPBE-D3(BJ)": -18.3, "CCSD(T)": -15.2, "ωB97M-V in C-PCM": -20.2}, "energy_without_thermal_terms_by_ωB97M-V_kJ_per_mol": -51.7}, "other_saddles_or_held_points": {"about": "These are the structures' own B3LYP-D4 energies, with no thermal terms, above the reactants' complex. None is on the paths above.", "list": [{"between": ["the products' complex", "intermediate 2"], "is_a_saddle": true, "energy_kJ_per_mol": 17.8, "changing_bonds_ang": ["Si–N 1.94", "N–H 1.20", "O–H 1.64", "O–H 1.34"]}]}, "starts_in_the_search": 9115, "series": ["SiF₂ in a ring of NH and SiH₂, in which what changes is the ring's size", "SiF₂–NH in the ring SiF₂NH(SiH₂NH)₃ with each etchant"], "structures_ang": {"the separate cluster": ["F -1.476 -1.004 3.142", "Si -0.852 -0.326 1.822", "F -0.128 0.993 2.407", "N -2.122 0.031 0.770", "Si -1.997 0.249 -0.961", "N -0.626 1.196 -1.399", "Si 0.974 0.657 -1.783", "N 2.037 0.453 -0.430", "Si 2.022 -0.828 0.722", "N 0.377 -1.250 1.121", "H -3.028 0.258 1.185", "H -1.827 -1.055 -1.640", "H -3.265 0.894 -1.367", "H -0.692 2.186 -1.148", "H 1.612 1.648 -2.679", "H 0.802 -0.659 -2.440", "H 2.698 1.211 -0.256", "H 2.790 -0.371 1.902", "H 2.599 -2.091 0.201", "H 0.103 -2.193 0.833"], "the reactants' complex": ["F 2.773 0.204 -2.434", "Si 2.176 0.377 -0.923", "F 3.412 -0.273 -0.077", "N 0.784 -0.442 -0.620", "Si -0.666 -0.478 -1.484", "N -1.987 0.254 -0.591", "Si -1.913 1.804 0.190", "N -0.640 2.799 -0.417", "Si 0.954 2.988 0.217", "N 2.156 2.058 -0.617", "O -1.076 -4.026 0.752", "O -2.022 -1.566 1.729", "O 1.417 -3.114 -0.155", "O 0.553 -0.635 2.140", "H 0.514 0.276 2.467", "H -0.542 0.193 -2.817", "H -1.132 -1.864 -1.773", "H -2.910 0.019 -0.966", "H -1.648 1.661 1.640", "H -3.236 2.447 -0.008", "H -0.767 3.134 -1.375", "H 0.845 2.596 1.644", "H 1.411 4.395 0.110", "H 2.988 2.583 -0.893", "H -1.467 -3.187 1.085", "H 1.217 -2.149 -0.346", "H -2.149 -0.997 0.936", "H -0.194 -3.754 0.411", "H 1.654 -3.490 -1.016", "H 0.636 -0.543 1.143", "H -1.138 -1.269 2.050"], "saddle 1": ["F 0.922 1.032 2.409", "Si -0.323 0.909 1.361", "F -1.573 1.185 2.341", "N -0.212 -0.709 0.864", "Si 1.124 -1.799 1.000", "N 2.514 -1.164 0.191", "Si 2.660 0.112 -0.965", "N 2.714 1.716 -0.315", "Si 1.481 2.914 -0.171", "N -0.027 2.198 0.292", "O -3.740 -1.345 0.882", "O -1.461 -0.458 -2.422", "O -2.130 -2.344 -0.832", "O -2.507 0.913 -0.219", "H -0.971 -1.101 0.285", "H 0.649 -3.075 0.406", "H 1.514 -2.069 2.408", "H 3.407 -1.555 0.502", "H 3.922 -0.137 -1.701", "H 1.494 0.079 -1.877", "H 3.593 1.962 0.145", "H 1.994 3.902 0.811", "H 1.182 3.625 -1.441", "H -0.822 2.446 -0.297", "H -3.083 -1.834 0.256", "H -0.510 -0.295 -2.335", "H -2.185 0.518 -1.062", "H -1.570 -3.111 -0.652", "H -1.650 -1.276 -1.826", "H -3.045 0.198 0.193", "H -3.361 -1.435 1.769"], "intermediate 1": ["F -1.794 -2.307 0.108", "Si -1.050 -0.840 0.032", "F -1.248 -0.622 1.733", "N -2.036 0.541 -0.265", "Si -2.548 1.671 0.941", "N -1.285 2.485 1.802", "Si -0.122 1.910 2.948", "N 1.276 1.109 2.316", "Si 1.503 -0.489 1.682", "N 0.663 -0.854 0.218", "O -0.925 -1.140 -1.827", "O 0.686 -3.058 -2.510", "O 2.400 -1.191 -2.429", "O 0.643 0.518 -3.051", "H -2.235 0.793 -1.231", "H -3.435 1.023 1.936", "H -3.315 2.719 0.218", "H -1.019 3.376 1.374", "H 0.388 3.113 3.656", "H -0.808 1.006 3.895", "H 2.018 1.757 2.042", "H 1.160 -1.461 2.747", "H 2.951 -0.609 1.369", "H 1.249 -0.944 -0.613", "H -0.411 -0.407 -2.316", "H -0.407 -1.982 -2.067", "H 0.871 -3.676 -1.788", "H 3.128 -1.280 -3.059", "H 1.463 -2.358 -2.492", "H 1.441 -0.126 -2.831", "H 0.803 1.323 -2.536"], "saddle 2": ["F -1.809 -2.294 0.125", "Si -1.050 -0.834 0.029", "F -1.258 -0.597 1.732", "N -2.019 0.559 -0.278", "Si -2.533 1.692 0.922", "N -1.273 2.493 1.802", "Si -0.131 1.906 2.963", "N 1.268 1.092 2.351", "Si 1.487 -0.507 1.715", "N 0.662 -0.862 0.240", "O -0.912 -1.144 -1.810", "O 0.733 -3.103 -2.476", "O 2.388 -1.106 -2.550", "O 0.583 0.457 -3.042", "H -2.202 0.812 -1.247", "H -3.442 1.054 1.903", "H -3.277 2.751 0.191", "H -1.000 3.386 1.388", "H 0.381 3.104 3.677", "H -0.837 1.009 3.904", "H 2.021 1.732 2.090", "H 1.120 -1.479 2.773", "H 2.938 -0.640 1.421", "H 1.253 -0.946 -0.587", "H -0.363 -0.406 -2.324", "H -0.415 -1.989 -2.033", "H 0.967 -3.667 -1.725", "H 3.047 -1.130 -3.257", "H 1.465 -2.390 -2.522", "H 1.481 -0.220 -2.844", "H 0.728 1.268 -2.533"], "intermediate 2": ["F -1.957 1.613 1.778", "Si -1.648 0.089 1.030", "F -1.334 -1.502 0.271", "N -0.108 -0.092 1.810", "Si 0.908 -1.466 1.668", "N 1.584 -1.728 0.072", "Si 0.805 -2.136 -1.438", "N 0.020 -0.820 -2.227", "Si -1.570 -0.166 -2.028", "N -1.761 0.763 -0.579", "O -3.037 -0.529 1.751", "O 0.668 2.457 -0.788", "O 0.014 3.578 1.678", "O 2.849 0.783 -0.549", "H -0.091 1.837 -0.719", "H 0.238 -2.701 2.150", "H 2.089 -1.233 2.544", "H 2.508 -2.165 0.135", "H 1.930 -2.572 -2.306", "H -0.154 -3.257 -1.310", "H 0.661 -0.194 -2.719", "H -2.552 -1.270 -2.149", "H -1.793 0.780 -3.154", "H -2.232 1.663 -0.664", "H -3.197 -1.456 1.523", "H 3.406 1.003 0.213", "H 1.465 1.882 -0.698", "H 0.241 0.691 2.358", "H -0.721 2.956 1.845", "H 2.412 -0.071 -0.307", "H 0.356 3.265 0.809"], "saddle 3": ["F -1.353 -3.025 0.795", "Si -0.675 -1.465 1.050", "F 0.043 0.112 1.218", "N 0.855 -2.153 1.472", "Si 2.332 -1.291 1.696", "N 2.952 -0.465 0.301", "Si 2.449 0.980 -0.485", "N 1.126 0.708 -1.574", "Si 0.265 -0.728 -1.882", "N -1.051 -1.021 -0.691", "O -1.907 -1.086 2.104", "O -2.690 1.588 1.940", "O -2.403 1.153 -0.636", "O -0.932 2.898 -1.955", "H 0.921 -3.168 1.441", "H 3.354 -2.311 2.051", "H 2.225 -0.310 2.800", "H 3.639 -1.009 -0.225", "H 2.070 2.011 0.511", "H 3.617 1.494 -1.250", "H 0.597 1.556 -1.828", "H 1.159 -1.901 -1.866", "H -0.445 -0.629 -3.177", "H -1.674 -1.738 -1.080", "H -2.055 -0.122 2.221", "H -2.596 1.478 0.937", "H -2.054 2.278 2.180", "H -3.263 1.010 -1.057", "H -1.539 2.246 -1.479", "H -1.277 2.951 -2.858", "H -1.692 -0.042 -0.673"], "intermediate 3": ["F -1.337 -3.029 0.793", "Si -0.671 -1.469 1.060", "F 0.034 0.112 1.215", "N 0.863 -2.147 1.475", "Si 2.339 -1.282 1.696", "N 2.956 -0.464 0.295", "Si 2.450 0.978 -0.494", "N 1.126 0.699 -1.580", "Si 0.270 -0.736 -1.889", "N -1.056 -1.026 -0.691", "O -1.909 -1.095 2.106", "O -2.707 1.555 1.940", "O -2.418 1.215 -0.630", "O -0.901 2.887 -1.953", "H 0.932 -3.162 1.446", "H 3.362 -2.298 2.059", "H 2.227 -0.294 2.793", "H 3.641 -1.010 -0.231", "H 2.068 2.010 0.499", "H 3.614 1.492 -1.265", "H 0.592 1.546 -1.834", "H 1.151 -1.918 -1.853", "H -0.446 -0.645 -3.181", "H -1.680 -1.745 -1.076", "H -2.072 -0.130 2.213", "H -2.609 1.475 0.928", "H -2.087 2.251 2.202", "H -3.283 1.107 -1.051", "H -1.532 2.254 -1.469", "H -1.254 2.957 -2.852", "H -1.664 -0.089 -0.674"], "saddle 4": ["F 2.522 0.253 -2.428", "Si 1.215 0.382 -1.405", "F 1.021 -1.240 -1.281", "N 2.053 1.213 -0.163", "Si 1.645 2.166 1.215", "N 1.463 1.159 2.609", "Si 1.950 -0.487 2.806", "N 0.961 -1.500 1.816", "Si -0.616 -1.095 1.265", "N -0.633 0.246 0.114", "O -2.211 0.330 -2.453", "O 0.165 1.104 -2.394", "O -1.431 -2.202 -2.738", "O -4.065 -0.458 -0.724", "H 3.040 1.311 -0.410", "H 2.748 3.146 1.389", "H 0.383 2.922 1.010", "H 1.136 1.623 3.458", "H 3.358 -0.748 2.415", "H 1.798 -0.770 4.256", "H 1.451 -2.209 1.269", "H -1.435 -0.706 2.438", "H -1.208 -2.257 0.571", "H -1.758 -1.254 -2.673", "H -2.650 0.701 -3.231", "H -0.855 0.814 -2.426", "H -3.897 -1.405 -0.616", "H -0.580 -2.181 -2.274", "H -0.808 1.155 0.550", "H -1.384 0.141 -0.576", "H -3.376 -0.154 -1.391"], "the products' complex": ["F -2.186 -0.483 0.275", "Si -1.049 -1.222 1.374", "F 0.037 -1.990 2.494", "N -0.618 0.345 1.985", "Si -1.222 1.897 1.557", "N -0.873 2.434 -0.053", "Si 0.640 2.423 -0.882", "N 1.075 0.950 -1.677", "Si 0.263 0.201 -2.994", "N -0.939 -0.931 -2.447", "O -2.291 -2.145 2.046", "O 2.446 -1.269 -0.058", "O 2.668 -1.225 2.732", "O -0.181 -1.901 0.103", "H 2.782 -1.207 1.757", "H -0.573 2.819 2.530", "H -2.695 2.024 1.701", "H -1.695 2.555 -0.647", "H 0.582 3.487 -1.914", "H 1.695 2.698 0.123", "H 1.632 0.302 -1.105", "H -0.308 1.314 -3.798", "H 1.189 -0.601 -3.830", "H -1.218 -1.663 -3.102", "H -3.145 -1.966 1.631", "H 1.732 -1.496 2.815", "H 2.909 -1.959 -0.556", "H 0.077 0.349 2.729", "H -1.773 -0.548 -1.996", "H -0.468 -1.613 -0.802", "H 1.504 -1.580 0.009"], "saddle 5": ["F -0.520 -3.044 0.953", "Si -0.440 -1.316 0.926", "F -0.113 0.411 0.588", "N 1.112 -1.344 1.695", "Si 2.207 -0.020 1.821", "N 2.876 0.565 0.328", "Si 2.189 1.491 -0.944", "N 1.375 0.462 -2.091", "Si 0.946 -1.180 -1.969", "N -0.546 -1.439 -0.957", "O -1.872 -1.059 1.618", "O -3.302 0.761 0.898", "O -1.446 2.638 1.499", "O -2.572 0.490 -1.644", "H 1.457 -2.255 1.991", "H 3.369 -0.520 2.604", "H 1.607 1.126 2.540", "H 3.780 0.147 0.096", "H 1.282 2.524 -0.398", "H 3.279 2.186 -1.678", "H 1.052 0.925 -2.945", "H 1.981 -2.008 -1.329", "H 0.582 -1.690 -3.307", "H -0.933 -2.364 -1.185", "H -2.608 -0.125 1.273", "H -0.761 1.995 1.231", "H -4.208 0.577 1.181", "H -2.265 2.103 1.356", "H -2.950 0.612 -0.722", "H -3.289 0.097 -2.163", "H -1.270 -0.748 -1.266"], "intermediate 4": ["F -1.304 -0.072 -3.012", "Si -0.988 0.231 -1.351", "F -2.311 1.226 -1.272", "N -1.291 -1.435 -0.946", "Si -1.817 -2.314 0.431", "N -0.497 -2.636 1.502", "Si 1.194 -2.533 1.164", "N 1.631 -0.902 0.810", "Si 0.791 0.467 1.403", "N -0.848 0.691 0.725", "O 0.443 0.927 -1.529", "O -1.160 3.729 0.687", "O 2.617 -0.363 -2.059", "O 0.696 3.477 -1.292", "H -1.387 -1.989 -1.798", "H -2.436 -3.567 -0.078", "H -2.851 -1.585 1.216", "H -0.742 -3.005 2.423", "H 1.622 -3.344 -0.004", "H 1.867 -3.058 2.379", "H 2.101 -0.768 -0.093", "H 0.605 0.285 2.864", "H 1.539 1.711 1.146", "H -1.580 0.276 1.309", "H -1.060 1.702 0.729", "H -0.453 3.714 -0.010", "H -0.715 4.057 1.482", "H 2.383 -1.147 -2.577", "H 1.739 0.126 -1.908", "H 1.590 3.637 -0.956", "H 0.620 2.461 -1.383"], "saddle 6": ["F -1.309 -0.093 -3.069", "Si -0.990 0.198 -1.428", "F -2.296 1.190 -1.279", "N -1.290 -1.446 -0.974", "Si -1.825 -2.288 0.425", "N -0.503 -2.628 1.489", "Si 1.188 -2.531 1.147", "N 1.638 -0.898 0.822", "Si 0.804 0.466 1.447", "N -0.834 0.691 0.811", "O 0.431 0.906 -1.543", "O -1.194 3.771 0.664", "O 2.637 -0.348 -2.067", "O 0.685 3.459 -1.287", "H -1.384 -2.024 -1.811", "H -2.468 -3.538 -0.062", "H -2.845 -1.530 1.199", "H -0.748 -3.015 2.402", "H 1.607 -3.326 -0.036", "H 1.858 -3.085 2.352", "H 2.097 -0.751 -0.083", "H 0.681 0.271 2.914", "H 1.557 1.706 1.171", "H -1.563 0.285 1.404", "H -1.055 1.695 0.763", "H -0.478 3.723 -0.021", "H -0.754 4.105 1.459", "H 2.413 -1.148 -2.564", "H 1.753 0.123 -1.916", "H 1.577 3.613 -0.943", "H 0.606 2.447 -1.385"], "saddle 7": ["F 1.172 1.382 2.296", "Si -0.230 1.045 1.510", "F -1.225 1.866 2.490", "N -0.293 -0.649 1.677", "Si 1.039 -1.747 1.823", "N 2.385 -1.265 0.855", "Si 2.439 -0.653 -0.762", "N 2.672 1.052 -0.916", "Si 1.568 2.357 -0.637", "N 0.078 1.767 0.001", "O -2.988 -2.077 0.328", "O -1.914 0.808 -1.907", "O -1.604 -1.764 -2.077", "O -2.487 0.651 0.525", "H -1.168 -1.093 1.400", "H 0.474 -3.065 1.432", "H 1.566 -1.852 3.207", "H 3.267 -1.208 1.367", "H 3.579 -1.271 -1.482", "H 1.154 -1.057 -1.376", "H 3.623 1.327 -1.173", "H 2.201 3.349 0.268", "H 1.233 3.053 -1.908", "H -0.630 1.594 -0.731", "H -2.489 -2.103 -0.522", "H -2.601 1.188 -2.473", "H -2.353 0.749 -0.516", "H -0.653 -1.897 -1.946", "H -1.726 -0.749 -2.065", "H -3.068 1.374 0.798", "H -3.021 -1.113 0.514"]}, "run_times": ["search by a learned potential (OrbMol-v2) plus a model of solvation (31 atoms): 950 s on 32 vCPUs (AMD EPYC).", "convergence of saddles, with the descents to their ends, by B3LYP-D4 in C-PCM water, in PySCF, 8 runs (31 atoms): 501 to 1,583 s each on 16 vCPUs (AMD EPYC, Intel Xeon).", "relaxation of the lowest candidates by B3LYP-D4 in C-PCM water, in PySCF, 7 runs (31 atoms): 61 to 822 s each on 16 vCPUs (AMD EPYC, Intel Xeon).", "vibrations by B3LYP-D4 in C-PCM water, in PySCF, 13 runs (31 atoms): 815 to 1,105 s each on 32 vCPUs (AMD EPYC).", "def2-TZVPD single points in PySCF, in four functionals in SMD water, and in ωB97M-V also in C-PCM and a vacuum, 15 runs (31 atoms): 802 to 1,140 s each on 8 vCPUs (AMD EPYC, Intel Xeon).", "search by a learned potential (OrbMol-v2) plus a model of solvation, 3 runs (11 to 23 atoms): 161 to 307 s each on 16 vCPUs (AMD EPYC, Intel Xeon).", "relaxation of the lowest candidates by B3LYP-D4 in C-PCM water, in PySCF, 2 runs (20 to 23 atoms): 271 to 405 s each on 8 vCPUs (AMD EPYC).", "vibrations by B3LYP-D4 in C-PCM water, in PySCF, 2 runs (20 to 23 atoms): 502 to 797 s each on 16 vCPUs (AMD EPYC, Intel Xeon).", "relaxation of the lowest candidates by B3LYP-D4 in C-PCM water, in PySCF, 2 runs (3 to 11 atoms): 17 to 108 s each on 4 vCPUs (AMD EPYC).", "vibrations by B3LYP-D4 in C-PCM water, in PySCF, 2 runs (3 to 11 atoms): 7 to 101 s each on 4 vCPUs (AMD EPYC).", "search by a learned potential (OrbMol-v2) plus a model of solvation (3 atoms): 10 s on 4 vCPUs (AMD EPYC).", "def2-TZVPD single points in PySCF, in four functionals in SMD water, and in ωB97M-V also in C-PCM and a vacuum, 4 runs (3 to 23 atoms): 18 to 755 s each on 4 vCPUs (AMD EPYC, Intel Xeon)."]}